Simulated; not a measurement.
{"fragment": "Ni(CH3N(CH3)CHCH(CH3)O)", "formula": "NiC5H11NO", "face": "NiSi(111)", "about": "Part of a network of reactions for the thermal atomic layer deposition of NiSi on itself. The slab was cut from the crystal at rev-vdW-DF2's lattice (a = 5.156, b = 3.364, c = 5.600 Å), and is 8.2 Å thick, with its lowest 57% of atoms held and Ni and Si outermost. In rev-vdW-DF2 it had the lowest surface energy, by only 1 to 3%, of 39 endings of 9 low-index faces that aren't polar, each in its smallest cell, at chemical potentials midway between those of the film's equilibria with its two neighbouring solids. In rev-vdW-DF2's tests of this slab with Cl, CO and an adatom, a finer k-mesh than the energies' moved an energy of adsorption by up to 0.01 eV (0.8%), a wider cell (where the site was the same) by 0.009 eV (0.7%), and more held layers by 0.03 eV (2.3%), where the percentages are of those energies' mean size.", "method": "Plane-wave PAW DFT. rev-vdW-DF2 made the structures and vibrations, from starts that learned potentials proposed, and r²SCAN+rVV10, optB88-vdW and RPBE are single points on those structures. optB88-vdW is close kin to rev-vdW-DF2, so their agreement shows little, and RPBE has no dispersion, so it binds large fragments too weakly. A star marks what is adsorbed. Each fragment is alone in its cell on a clean face, where a film that grows is crowded and rough. Energies are electronic, with no zero-point energy unless they say so. The slab is Ni42Si48, with its lowest 51 atoms held, in a cell of 1.16 nm² by 25 Å, with a dipole correction. Its k-mesh is 2×2 shifted for structures and 3×3 shifted for energies, which are extrapolated from a Gaussian smearing of 0.2 eV. Each energy had a search for lower electronic states. rev-vdW-DF2's also tested for a magnet, and the other methods have spin only where it found one. Free molecules and solids were relaxed in rev-vdW-DF2 too, in cells and meshes of their own, and each method has one cutoff for them and the slab. Atoms count as bonded within 1.22 times the sum of their covalent radii plus 0.1 Å, and hollows of different stacking aren't told apart. Wavenumbers are with the slab held still, so by the reduced mass the stretch of a bond to one of its atoms is too low, by up to about half where that atom is much the lighter.", "search": "The learned potential PET-MAD relaxed 112 starts, which were made by docking it at random sites. It then tried 96 changes to the lowest. Another learned potential relaxed 144 more starts. DFT relaxed 5 of the proposed structures.", "known_errors": ["Against 9 binding energies of H, O and small molecules on Ru, Rh and Ir, derived from measurements, the mean absolute error was 0.33 eV (29% of the mean size) in rev-vdW-DF2, 0.49 (43%) in r²SCAN+rVV10, 0.33 (29%) in optB88-vdW and 0.29 (25%) in RPBE. In rev-vdW-DF2, all of them were too strong. RPBE's error is mostly that of NH₃ and two alkanes, which it binds too weakly or not at all. In rev-vdW-DF2, 7 differences between them of over 0.2 eV (0.61 on average) were 25% off, and 100% had the right sign. So rev-vdW-DF2 missed our pass mark (0.2 eV and 25%, with differences under 50% off and 85% right in sign). Trends between faces are barely tested. No measured case had a halogen, a precursor or a large ligand, or was on Mo or a compound.", "In all 26 whole reactions that were checked against tabulated enthalpies (of metal halides, carbonyls and RuO₄), all four methods put the way from the gaseous precursor to the film too far uphill, by a mean 1.6 to 1.9 eV a molecule (47% to 57% of the mean size). Their spread doesn't show this error, and how it's shared among the steps is unknown.", "A random 75 early fragments were searched again, about three times as hard and from another seed. In rev-vdW-DF2 that found a state over 0.1 eV lower (3% of a mean formation energy) in 6 of them, by at most 0.8 eV. The larger ones among them had had about 50 to 65 starts on PET-MAD, where later ones have 112."], "first_starts_that_became_something_else_on_PET-MAD": {"NiO(CH3CHCHN(CH3)CH3)*": 5, "Ni(CH3CHCHN(CH3)CH3)* + O*": 1, "Ni* + CH3N(CH3)CHCH(CH3)O*": 1}, "formation_energy_eV": {"reaction": "Ni(solid) + 5 CH4(g) + H2O(g) + NH3(g) → Ni(CH3N(CH3)CHCH(CH3)O)* + 7 H2(g)", "rev-vdW-DF2": 2.37, "r²SCAN+rVV10": 2.68, "optB88-vdW": 2.23, "RPBE": 4.67, "range": "2.44 eV, 82% of their mean size (0.45 eV without RPBE)", "signs": "agree"}, "in_rev-vdW-DF2": {"bonded": "Ni to 1 Ni and 3 Si; O to 1 Si", "bonds_to_the_slab_Å": {"Ni1–Si(s)": [2.2, 2.25, 2.32], "Ni1–Ni(s)": [2.68], "O8–Si(s)": [1.68]}, "own_bonds_Å": {"C2–C6": 1.53, "C6–O8": 1.44, "Ni1–C9": 1.95, "C6–C9": 1.53, "Ni1–N11": 2.01, "C9–N11": 1.43, "N11–C12": 1.47, "N11–C16": 1.47}, "bader_charge_e": -0.93, "bader_charges_e": {"Ni1": -0.19, "C2": 0.03, "C6": 0.51, "O8": -1.34, "C9": 0.2, "N11": -1.01, "C12": 0.3, "C16": 0.32}, "work_function_eV": {"clean": 4.92, "with_it": 3.68}, "d_band_centre_of_the_bonded_atoms_when_clean_eV": -1.9, "largest_move_of_a_slab_atom_Å": 0.16, "poses_and_their_eV_above_it_on_the_structures_mesh": [["Ni to 1 Ni and 3 Si; O to 1 Si", 0.0], ["Ni to 2 Ni and 3 Si; O to 1 Si; C to 1 Ni", 0.05], ["Ni to 2 Ni and 3 Si; O to 1 Si", 0.26], ["Ni to 3 Ni and 3 Si; O to 1 Si; C to 1 Si", 0.27], ["Ni to 2 Ni and 3 Si; O to 1 Si; C to 1 Si", 0.29]], "structure_Å": "Ni1 0.00 0.00 0.87; C2 1.84 -2.62 3.87; H3 2.53 -3.48 3.86; H4 2.25 -1.85 4.55; H5 0.87 -2.97 4.27; C6 1.68 -2.07 2.46; H7 2.69 -1.79 2.08; O8 1.16 -3.12 1.63; C9 0.90 -0.75 2.43; H10 1.49 0.03 2.93; N11 -0.49 -0.64 2.71; C12 -1.31 -1.84 2.94; H13 -0.96 -2.66 2.31; H14 -1.26 -2.13 4.00; H15 -2.36 -1.61 2.67; C16 -0.91 0.49 3.56; H17 -0.78 0.23 4.63; H18 -1.97 0.71 3.36; H19 -0.31 1.37 3.32; Si(s) -1.26 -1.10 -0.63; Ni(s) -2.00 1.20 -0.45; Si(s) 0.13 2.01 -0.29; Si(s) 1.87 -0.08 -0.28; Si(s) 1.67 -3.40 0.05"}, "run_times": ["a search for a fragment's poses with the learned potential PET-MAD (109 atoms): 944 s on 16 vCPUs (Intel Xeon).", "relaxations with a learned potential, and not DFT (109 atoms): 25 s on one shared H100.", "rev-vdW-DF2 relaxation of a slab, 6 runs (90 to 109 atoms): 40 to 314 s each on 16 vCPUs (AMD EPYC, Intel Xeon).", "rev-vdW-DF2 single point on a slab, with a search for lower electronic states, 4 runs (90 to 109 atoms): 27 to 255 s each on 16 vCPUs (AMD EPYC).", "r²SCAN+rVV10 single point on a slab, with a search for lower electronic states, 2 runs (90 to 109 atoms): 126 to 158 s each on 16 vCPUs (AMD EPYC).", "optB88-vdW single point on a slab, with a search for lower electronic states, 2 runs (90 to 109 atoms): 44 to 125 s each on 16 vCPUs (AMD EPYC, Intel Xeon).", "RPBE single point on a slab, with a search for lower electronic states, 2 runs (90 to 109 atoms): 29 to 69 s each on 16 vCPUs (AMD EPYC).", "rev-vdW-DF2 force constants of an adsorbate by finite differences in the DFT code, 4 runs (109 atoms): 448 to 845 s each on 16 vCPUs (AMD EPYC, Intel Xeon)."]}